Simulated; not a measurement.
{"formula": "KCu2MoBr8", "space_group": "P-1", "property": "relaxed structure and formation energy", "method": {"name": "r²SCAN+U+rVV10 (U = 2.7 eV on Mo)", "program": "dft", "known_error": "On oxides and halides with a U in our tests, it missed measured formation enthalpies by 0.03 eV per atom and volumes by 2% on average. Its competing phases and elements may have used any of our builds. Put on one zero, their energies agreed within 0.13 meV per atom in nine of ten, but about one magnetic run in fifty ended in another state."}, "notes": ["A learned potential took the relaxation's first steps, and DFT finished it. No distortion of lower symmetry was looked for, except any that an order of spins or orbitals brings, so the crystal may be unstable against one.", "The hull is built from a list of measured and predicted phases of these elements, in the same method. Most of those were relaxed by a learned potential and then loosely by DFT, which in a few left the potential's cell as it was.", "The energies of the metals with a U, and of O₂, F₂ and Cl₂, each have a shift that is fitted to measured formation enthalpies.", "A label such as Br1 counts that element's sites, in the structure's order.", "The formation energy is relative to bcc K, fcc Cu, Mo's fitted energy and solid Br₂.", "Our list of phases has no other structure of this formula, so none was compared.", "r²SCAN binds monovalent Cu in halides too weakly against divalent Cu and the metal, by 0.3 to 0.5 eV for each Cu atom in our tests against measurement. So it makes the real CuCl, CuBr and CuI unstable, and halides with less Cu too stable.", "Its gap is called direct or indirect in the zone of the magnetic cell, which is twice as large as the crystal's primitive cell and folds its bands.", "r²SCAN+U+rVV10 can choose the wrong magnetic order, or give one to a crystal that really has none."], "caution": "Some of these results are doubtful; see the notes after them.", "structure": {"cell": {"a": 6.344, "b": 6.775, "c": 8.92, "alpha": 70.23, "beta": 79.91, "gamma": 83.48}, "sites": [["K", "1a", 0, 0, 0], ["Cu", "2i", 0.5645, 0.505, 0.7936], ["Mo", "1g", 0, 0.5, 0.5], ["Br", "2i", 0.1411, 0.4935, 0.7627], ["Br", "2i", 0.2763, 0.7701, 0.3178], ["Br", "2i", 0.2997, 0.2216, 0.4522], ["Br", "2i", 0.4859, 0.7594, 0.938]], "relaxed_in": "r²SCAN+U+rVV10 (U = 2.7 eV on Mo)", "before_relaxation": {"source": "a calculated one from the Alexandria database", "space_group": "P-1", "cell": {"a": 6.559, "b": 7.282, "c": 8.743, "alpha": 71.04, "beta": 82.86, "gamma": 86.77}, "sites": [["K", "1a", 0, 0, 0], ["Cu", "2i", 0.4653, 0.5281, 0.8227], ["Mo", "1g", 0, 0.5, 0.5], ["Br", "2i", 0.1022, 0.4873, 0.7794], ["Br", "2i", 0.1563, 0.8296, 0.3755], ["Br", "2i", 0.3408, 0.3373, 0.4402], ["Br", "2i", 0.4652, 0.77, 0.9632]]}}, "values": {"formation_energy_eV_per_atom": -0.798, "energy_above_hull_meV_per_atom": 43, "band_gap_eV": 0.67, "gap_is_direct": false, "least_direct_gap_eV": 0.7, "density_g_per_cm3": 4.22, "volume_Å3_per_atom": 29.55, "magnetic_order": "antiferromagnetic", "kind_of_order_is_decided_in_this_method": true, "net_moment_μB_per_formula_unit": 0.0, "dimensions_of_bonding": 3, "is_polar": false, "nearest_neighbours_Å": {"Cu–Br": 2.44, "Mo–Br": 2.6, "K–Br": 3.37}, "neighbours": {"K": "8 Br (2 at 3.37, 4 at 3.42 and 2 at 4.01 Å) [2 more Br at 4.54 Å]", "Cu": "5 Br (3 at 2.44, 1 at 2.45 and 1 at 2.76 Å) [CuBr₅ square pyramid]", "Mo": "6 Br (2 at 2.60, 2 at 2.61 and 2 at 2.64 Å) [MoBr₆ octahedron, angles 84 to 96°]", "Br1": "1 Mo at 2.64 Å, 1 Cu at 2.76 Å (Mo–Br–Cu 126°) and 1 K at 3.42 Å", "Br2": "1 Cu at 2.44 Å, 1 Mo at 2.60 Å (Cu–Br–Mo 87°) and 1 K at 3.42 Å", "Br3": "1 Cu at 2.44 Å and 1 Mo at 2.61 Å (Cu–Br–Mo 87°)", "Br4": "2 Cu at 2.44 and 2.45 Å (95° apart) and 2 K at 3.37 and 4.01 Å"}, "shortest_distances_of_other_pairs_Å": {"Cu–Mo": 3.46, "Cu–Cu": 3.61}, "lowest_mixture_of_other_formulas": [{"formula": "CuBr2", "space_group": "C2/m", "share_of_atoms": 0.5, "formation_energy_eV_per_atom": -0.422, "structure_is_from": "the Materials Project"}, {"formula": "K3Mo2Br9", "space_group": "P6_3/m", "share_of_atoms": 0.389, "formation_energy_eV_per_atom": -1.364, "structure_is_from": "the Materials Project"}, {"formula": "MoBr3", "space_group": "R-3", "share_of_atoms": 0.111, "formation_energy_eV_per_atom": -0.895, "structure_is_by_analogy": true}], "energy_above_that_mixture_meV_per_atom": 43}, "notes_on_the_results": {"notes": ["The crystal's relaxation moved far from the starting structure.", "Through its 5 Br, Cu shares edges with 1 Cu and 1 Mo, and a corner with 1 Mo. Through its 6 Br, Mo shares edges with 2 Cu, and corners with 2 Cu. That count leaves out K.", "Occupations of the d shells' natural orbitals, out of 1 for each spin, with U = 2.7 eV on Mo: Mo, majority 0.99 × 2, 0.98, 0.40 × 2 and minority 0.30 × 2, 0.10, 0.09, 0.08.", "The gap in r²SCAN+U+rVV10 may be too narrow, but a U on Mo or W can also open a gap in a crystal that is really a metal."]}, "run_times": {"relaxation_and_ground_state": ["The learned potential PET-MAD, first guess at the structure, which DFT may not use (12 atoms): 10 s on 4 vCPUs (AMD EPYC).", "r²SCAN+U+rVV10 single point, 37 runs: from 8 s (12 atoms, 60 k-points, light settings) to 50 s (12 atoms, 72 k-points, spin-polarised, light settings) on 16 vCPUs, summing to 14 min.", "r²SCAN+U+rVV10 search for the lowest filling of the orbitals (12 atoms, 8 k-points, spin-polarised, light settings): 15 min on 4 vCPUs (Intel Xeon).", "r²SCAN+U+rVV10 relaxation, 3 runs (spin-polarised): from 31 s (12 atoms, 60 k-points, 2 steps) to 94 s (12 atoms, 48 k-points, 19 steps) on 16 vCPUs (Intel Xeon), summing to 3.3 min.", "r²SCAN+U+rVV10 single point (24 atoms, 48 k-points, spin-polarised, light settings): 2.3 min on 16 vCPUs (Intel Xeon).", "r²SCAN+U+rVV10 single point with band energies, 3 runs (24 atoms, 72 k-points, spin-polarised): from 81 s (bands at 15 k-points) to 3.4 min (bands at 112 k-points) on 16 vCPUs (Intel Xeon), summing to 6.3 min.", "Together these used 8.0 vCPU-hours."]}}